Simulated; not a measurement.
{"material": "Hg₀.₁₂₅Cd₀.₃₁₂₅Mg₀.₅₆₂₅S₀.₇₅Te₀.₂₅/InP on InP(110)", "family": "junctions between semiconductors of different families", "design": {"substrate": "InP", "face": "110", "first": "Hg0.125Cd0.3125Mg0.5625S0.75Te0.25", "second": "InP"}, "junction": "Hg₀.₁₂₅Cd₀.₃₁₂₅Mg₀.₅₆₂₅S₀.₇₅Te₀.₂₅/InP on InP(110)", "substrate": "InP", "face": "110", "method": "VASP. Each layer is strained to the substrate's lattice and relaxed in r²SCAN+rVV10. Its band edges are HSE06's, plus the shift that spin–orbit coupling gives the valence edge in r²SCAN. A superlattice of the two, relaxed in r²SCAN, lines them up. An alloy's conduction edge is the centre of its lowest unfolded valley. Its valence edge comes from the centre of its cell's three top levels, split again by the standard three-band formula, with its parents' calculated splitting under this strain and the cell's own strength of spin–orbit coupling.", "check_against_measurements": {"summary": "Against 14 measured junctions between families, the barrier for holes missed by 0.38 eV on average and by up to 0.75. Ten have germanium or its tin alloy as one side, six of them from one laboratory, and all ten steps came out too large in size. Only two join a III–V to a II–VI, and both came out about 0.2 eV too small. The other two, with silicon and copper chloride, came out 0.6 eV too small, and silicon-rich layers were left out of these rules after that was seen. Ten were measured on (001), where the offset depends on the interface's make-up, and all were calculated on (110). Barriers for electrons missed by 0.34 on average, their changes were no better than predicting none, and the gaps weren't scored.", "properties": {"barrier for holes": {"bar": "missed, with values 0.38 eV off on average against a bar of 0.34, though its error in a change is 0.17 where predicting no change has 0.49", "least_change_taken_as_resolved": "0.65 eV"}}, "failed": {"barrier for electrons": "an error in a change of 0.34 eV, against a bar of 0.17 and 0.33 for predicting no change"}}, "limits": "The atoms are at rest and the interfaces abrupt. Each layer is taken as coherent and uniform, whether or not it could be grown so. This method's gaps are mostly too small, by up to about 0.3 eV in cubic III–V compounds, 0.5 in cubic II–VI ones and 0.9 in ZnO, so it can close a narrow gap that is really open. Real interfaces between families mix and dope each other, which is left out. Against the centre of the top levels in cells of 256 atoms, in r²SCAN without spin–orbit coupling, an alloy's valence edge was mostly within 0.04 eV, but up to 0.12 too low in alloys of very unlike anions, whose highest, partly localised level lay up to 0.18 above it. The small cell also mixes the valleys, so the conduction edge can lie 0.3 eV above the cell's lowest level, and is then uncertain by about 0.1.", "definition": "A barrier is the step in energy that a carrier meets in passing from the first layer into the second, as the mean of the superlattice's two interfaces. For electrons it is the second layer's conduction edge less the first's, and for holes the first layer's valence edge less the second's.", "barriers_eV": {"HSE06": {"electrons": -0.093, "holes": -0.582}, "HSE06 with spin–orbit coupling": {"electrons": -0.093, "holes": -0.485}}, "alignment_as_calculated": "of type I, with both carriers in the second layer, though its smaller barrier is near enough to zero for the method's error to change the type", "first_layer": {"material": "Hg0.125Cd0.3125Mg0.5625S0.75Te0.25", "cell": "one special quasirandom structure of 32 atoms", "unstrained_a_by_Vegards_law_A": 5.932, "mean_strain_in_plane_percent": -0.79, "strain_along_growth_axis_percent": 0.3, "mean_tensile_stress_in_plane_GPa": -0.7, "mean_bond_lengths_A": {"Cd–S": 2.552, "Cd–Te": 2.767, "Hg–S": 2.591, "Hg–Te": 2.757, "Mg–S": 2.459, "Mg–Te": 2.735}, "band_gap_eV": {"HSE06": 2.086, "HSE06 with spin–orbit coupling": 1.962}, "HSE06_valleys_above_conduction_edge_eV": {"Γ": [0.0], "X": [1.53, 1.55, 1.43], "L": [1.72, 1.54, 1.74, 1.77], "Δ": [1.67, 1.68, 1.56]}, "splitting_of_top_two_valence_bands_from_its_parents_under_this_strain_eV": 0.05, "small_cells_own_highest_level_above_the_valence_edge_eV": 0.287, "structure_before_relaxing": {"cell_A": [[8.323, 0.0, 0.0], [0.0, 11.77, 0.0], [0.0, 0.0, 8.429]], "symbols": ["Hg", "S", "Mg", "S", "Mg", "S", "Mg", "S", "Cd", "S", "Cd", "S", "Mg", "Te", "Mg", "S", "Cd", "S", "Hg", "Te", "Mg", "S", "Mg", "Te", "Mg", "S", "Cd", "S", "Mg", "S", "Cd", "Te"], "positions_A": [[0.0, 0.0, 1.054], [0.0, 1.471, 3.161], [2.081, 2.942, 3.161], [2.081, 4.414, 1.054], [0.0, 0.0, 5.268], [0.0, 1.471, 7.376], [2.081, 2.942, 7.376], [2.081, 4.414, 5.268], [0.0, 5.885, 1.054], [0.0, 7.356, 3.161], [2.081, 8.828, 3.161], [2.081, 10.299, 1.054], [0.0, 5.885, 5.268], [0.0, 7.356, 7.376], [2.081, 8.828, 7.376], [2.081, 10.299, 5.268], [4.161, 0.0, 1.054], [4.161, 1.471, 3.161], [6.242, 2.942, 3.161], [6.242, 4.414, 1.054], [4.161, 0.0, 5.268], [4.161, 1.471, 7.376], [6.242, 2.942, 7.376], [6.242, 4.414, 5.268], [4.161, 5.885, 1.054], [4.161, 7.356, 3.161], [6.242, 8.828, 3.161], [6.242, 10.299, 1.054], [4.161, 5.885, 5.268], [4.161, 7.356, 7.376], [6.242, 8.828, 7.376], [6.242, 10.299, 5.268]]}, "structure_after_relaxing": {"cell_A": [[8.323, 0.0, 0.0], [0.0, 11.77, 0.0], [0.0, 0.0, 8.414]], "symbols": ["Hg", "S", "Mg", "S", "Mg", "S", "Mg", "S", "Cd", "S", "Cd", "S", "Mg", "Te", "Mg", "S", "Cd", "S", "Hg", "Te", "Mg", "S", "Mg", "Te", "Mg", "S", "Cd", "S", "Mg", "S", "Cd", "Te"], "positions_A": [[0.041, -0.024, 1.056], [0.162, 1.444, 3.188], [2.092, 2.984, 3.141], [2.182, 4.271, 1.051], [0.232, 0.138, 5.262], [0.123, 1.477, 7.321], [2.085, 2.998, 7.341], [2.107, 4.358, 5.221], [0.156, 5.783, 1.16], [0.09, 7.35, 3.163], [2.109, 8.923, 3.182], [2.149, 10.278, 1.034], [0.188, 5.861, 5.075], [0.109, 7.4, 7.335], [2.258, 9.051, 7.352], [2.124, 10.37, 5.293], [4.14, 0.082, 1.075], [3.985, 1.444, 3.196], [6.234, 2.735, 3.251], [6.146, 4.328, 0.996], [3.976, 0.164, 5.246], [4.054, 1.47, 7.325], [6.249, 2.548, 7.338], [6.201, 4.46, 5.392], [3.927, 5.979, 1.04], [4.074, 7.279, 3.134], [6.228, 8.676, 3.051], [6.202, 10.342, 1.092], [3.935, 6.019, 5.264], [4.001, 7.339, 7.38], [6.071, 8.822, 7.469], [6.242, 10.431, 5.212]]}}, "second_layer": {"material": "InP", "cell": "four atoms", "unstrained_a_by_Vegards_law_A": 5.885, "mean_strain_in_plane_percent": 0.0, "strain_along_growth_axis_percent": -0.0, "mean_tensile_stress_in_plane_GPa": -0.0, "mean_bond_lengths_A": {"In–P": 2.548}, "band_gap_eV": {"HSE06": 1.411, "HSE06 with spin–orbit coupling": 1.384}, "HSE06_valleys_above_conduction_edge_eV": {"Γ": [0.0], "L": [0.81, 0.81, 0.81, 0.81], "X": [0.97, 0.97, 0.97], "Δ": [1.04, 1.04, 1.04]}, "r2SCAN_splitting_of_top_two_valence_bands_eV": 0.0, "structure_before_relaxing": {"cell_A": [[4.161, 0.0, 0.0], [0.0, 5.885, 0.0], [0.0, 0.0, 4.161]], "symbols": ["In", "P", "In", "P"], "positions_A": [[0.0, 0.0, 1.04], [0.0, 1.471, 3.121], [2.081, 2.942, 3.121], [2.081, 4.414, 1.04]]}, "structure_after_relaxing": {"cell_A": [[4.161, 0.0, 0.0], [0.0, 5.885, 0.0], [0.0, 0.0, 4.161]], "symbols": ["In", "P", "In", "P"], "positions_A": [[0.0, 0.0, 1.04], [0.0, 1.471, 3.121], [2.081, 2.942, 3.121], [2.081, 4.414, 1.04]]}}, "superlattice_before_relaxing": {"cell_A": [[8.323, 0.0, 0.0], [0.0, 11.77, 0.0], [0.0, 0.0, 33.474]], "symbols": ["Hg", "S", "Mg", "S", "Mg", "S", "Mg", "S", "Cd", "S", "Cd", "S", "Mg", "Te", "Mg", "S", "Cd", "S", "Hg", "Te", "Mg", "S", "Mg", "Te", "Mg", "S", "Cd", "S", "Mg", "S", "Cd", "Te", "Hg", "S", "Mg", "S", "Mg", "S", "Mg", "S", "Cd", "S", "Cd", "S", "Mg", "Te", "Mg", "S", "Cd", "S", "Hg", "Te", "Mg", "S", "Mg", "Te", "Mg", "S", "Cd", "S", "Mg", "S", "Cd", "Te", "In", "P", "In", "P", "In", "P", "In", "P", "In", "P", "In", "P", "In", "P", "In", "P", "In", "P", "In", "P", "In", "P", "In", "P", "In", "P", "In", "P", "In", "P", "In", "P", "In", "P", "In", "P", "In", "P", "In", "P", "In", "P", "In", "P", "In", "P", "In", "P", "In", "P", "In", "P", "In", "P", "In", "P", "In", "P", "In", "P", "In", "P", "In", "P"], "positions_A": [[0.041, 11.746, 1.056], [0.162, 1.444, 3.188], [2.092, 2.984, 3.141], [2.182, 4.271, 1.051], [0.232, 0.138, 5.262], [0.123, 1.477, 7.321], [2.085, 2.998, 7.341], [2.107, 4.358, 5.221], [0.156, 5.783, 1.16], [0.09, 7.35, 3.163], [2.109, 8.923, 3.182], [2.149, 10.278, 1.034], [0.188, 5.861, 5.075], [0.109, 7.4, 7.335], [2.258, 9.051, 7.352], [2.124, 10.37, 5.293], [4.14, 0.082, 1.075], [3.985, 1.444, 3.196], [6.234, 2.735, 3.251], [6.146, 4.328, 0.996], [3.976, 0.164, 5.246], [4.054, 1.47, 7.325], [6.249, 2.548, 7.338], [6.201, 4.46, 5.392], [3.927, 5.979, 1.04], [4.074, 7.279, 3.134], [6.228, 8.676, 3.051], [6.202, 10.342, 1.092], [3.935, 6.019, 5.264], [4.001, 7.339, 7.38], [6.071, 8.822, 7.469], [6.242, 10.431, 5.212], [0.041, 11.746, 9.47], [0.162, 1.444, 11.603], [2.092, 2.984, 11.555], [2.182, 4.271, 9.465], [0.232, 0.138, 13.677], [0.123, 1.477, 15.735], [2.085, 2.998, 15.756], [2.107, 4.358, 13.635], [0.156, 5.783, 9.574], [0.09, 7.35, 11.577], [2.109, 8.923, 11.597], [2.149, 10.278, 9.449], [0.188, 5.861, 13.489], [0.109, 7.4, 15.749], [2.258, 9.051, 15.766], [2.124, 10.37, 13.707], [4.14, 0.082, 9.489], [3.985, 1.444, 11.61], [6.234, 2.735, 11.666], [6.146, 4.328, 9.41], [3.976, 0.164, 13.661], [4.054, 1.47, 15.739], [6.249, 2.548, 15.753], [6.201, 4.46, 13.807], [3.927, 5.979, 9.454], [4.074, 7.279, 11.548], [6.228, 8.676, 11.465], [6.202, 10.342, 9.506], [3.935, 6.019, 13.678], [4.001, 7.339, 15.794], [6.071, 8.822, 15.883], [6.242, 10.431, 13.627], [0.0, 0.0, 17.869], [0.0, 1.471, 19.95], [2.081, 2.942, 19.95], [2.081, 4.414, 17.869], [0.0, 0.0, 22.031], [0.0, 1.471, 24.111], [2.081, 2.942, 24.111], [2.081, 4.414, 22.031], [0.0, 0.0, 26.192], [0.0, 1.471, 28.273], [2.081, 2.942, 28.273], [2.081, 4.414, 26.192], [0.0, 0.0, 30.353], [0.0, 1.471, 32.434], [2.081, 2.942, 32.434], [2.081, 4.414, 30.353], [0.0, 5.885, 17.869], [0.0, 7.356, 19.95], [2.081, 8.828, 19.95], [2.081, 10.299, 17.869], [0.0, 5.885, 22.031], [0.0, 7.356, 24.111], [2.081, 8.828, 24.111], [2.081, 10.299, 22.031], [0.0, 5.885, 26.192], [0.0, 7.356, 28.273], [2.081, 8.828, 28.273], [2.081, 10.299, 26.192], [0.0, 5.885, 30.353], [0.0, 7.356, 32.434], [2.081, 8.828, 32.434], [2.081, 10.299, 30.353], [4.161, 0.0, 17.869], [4.161, 1.471, 19.95], [6.242, 2.942, 19.95], [6.242, 4.414, 17.869], [4.161, 0.0, 22.031], [4.161, 1.471, 24.111], [6.242, 2.942, 24.111], [6.242, 4.414, 22.031], [4.161, 0.0, 26.192], [4.161, 1.471, 28.273], [6.242, 2.942, 28.273], [6.242, 4.414, 26.192], [4.161, 0.0, 30.353], [4.161, 1.471, 32.434], [6.242, 2.942, 32.434], [6.242, 4.414, 30.353], [4.161, 5.885, 17.869], [4.161, 7.356, 19.95], [6.242, 8.828, 19.95], [6.242, 10.299, 17.869], [4.161, 5.885, 22.031], [4.161, 7.356, 24.111], [6.242, 8.828, 24.111], [6.242, 10.299, 22.031], [4.161, 5.885, 26.192], [4.161, 7.356, 28.273], [6.242, 8.828, 28.273], [6.242, 10.299, 26.192], [4.161, 5.885, 30.353], [4.161, 7.356, 32.434], [6.242, 8.828, 32.434], [6.242, 10.299, 30.353]]}, "superlattice_after_relaxing": {"cell_A": [[8.323, 0.0, 0.0], [0.0, 11.77, 0.0], [0.0, 0.0, 33.474]], "symbols": ["Hg", "S", "Mg", "S", "Mg", "S", "Mg", "S", "Cd", "S", "Cd", "S", "Mg", "Te", "Mg", "S", "Cd", "S", "Hg", "Te", "Mg", "S", "Mg", "Te", "Mg", "S", "Cd", "S", "Mg", "S", "Cd", "Te", "Hg", "S", "Mg", "S", "Mg", "S", "Mg", "S", "Cd", "S", "Cd", "S", "Mg", "Te", "Mg", "S", "Cd", "S", "Hg", "Te", "Mg", "S", "Mg", "Te", "Mg", "S", "Cd", "S", "Mg", "S", "Cd", "Te", "In", "P", "In", "P", "In", "P", "In", "P", "In", "P", "In", "P", "In", "P", "In", "P", "In", "P", "In", "P", "In", "P", "In", "P", "In", "P", "In", "P", "In", "P", "In", "P", "In", "P", "In", "P", "In", "P", "In", "P", "In", "P", "In", "P", "In", "P", "In", "P", "In", "P", "In", "P", "In", "P", "In", "P", "In", "P", "In", "P", "In", "P", "In", "P"], "positions_A": [[0.009, 11.861, 0.907], [0.187, 1.339, 3.226], [2.093, 2.893, 3.162], [2.119, 4.31, 1.126], [0.215, 0.059, 5.301], [0.117, 1.422, 7.34], [2.093, 2.922, 7.361], [2.123, 4.262, 5.239], [0.16, 5.979, 0.977], [0.092, 7.276, 3.174], [2.076, 8.879, 3.228], [2.079, 10.215, 1.06], [0.204, 5.745, 5.049], [0.122, 7.325, 7.289], [2.266, 8.989, 7.367], [2.121, 10.328, 5.332], [4.168, -0.049, 1.032], [3.988, 1.35, 3.172], [6.259, 2.562, 3.265], [6.196, 4.387, 1.121], [3.958, 0.128, 5.261], [4.063, 1.414, 7.343], [6.253, 2.501, 7.356], [6.203, 4.366, 5.364], [3.932, 5.961, 1.171], [4.049, 7.238, 3.249], [6.227, 8.584, 3.069], [6.255, 10.203, 1.07], [3.938, 5.927, 5.327], [4.004, 7.277, 7.405], [6.085, 8.752, 7.432], [6.217, 10.385, 5.194], [0.019, 11.685, 9.478], [0.159, 1.383, 11.611], [2.1, 2.894, 11.516], [2.179, 4.216, 9.458], [0.187, 0.079, 13.68], [0.067, 1.453, 15.752], [2.075, 2.947, 15.702], [2.115, 4.277, 13.58], [0.153, 5.736, 9.547], [0.087, 7.283, 11.573], [2.096, 8.874, 11.604], [2.133, 10.219, 9.452], [0.194, 5.759, 13.449], [0.087, 7.338, 15.697], [2.284, 8.968, 15.723], [2.11, 10.344, 13.707], [4.136, 0.005, 9.498], [3.989, 1.371, 11.622], [6.231, 2.674, 11.682], [6.14, 4.276, 9.429], [3.978, 0.13, 13.696], [4.094, 1.469, 15.787], [6.247, 2.692, 15.965], [6.207, 4.383, 13.835], [3.923, 5.923, 9.461], [4.058, 7.22, 11.545], [6.22, 8.603, 11.441], [6.197, 10.263, 9.48], [3.952, 5.922, 13.634], [4.055, 7.272, 15.723], [6.079, 8.845, 15.906], [6.217, 10.369, 13.585], [0.037, -0.003, 17.899], [-0.003, 1.546, 19.927], [2.084, 3.015, 19.939], [2.092, 4.358, 17.793], [0.004, 0.059, 22.004], [0.005, 1.534, 24.09], [2.083, 3.015, 24.103], [2.078, 4.492, 22.024], [0.004, 0.071, 26.18], [-0.0, 1.542, 28.265], [2.084, 3.015, 28.291], [2.083, 4.476, 26.2], [0.007, 0.044, 30.331], [0.015, 1.534, 32.391], [2.123, 2.952, 32.409], [2.089, 4.493, 30.387], [0.01, 5.764, 18.008], [-0.003, 7.419, 19.945], [2.083, 8.891, 19.897], [2.11, 10.339, 17.805], [0.004, 5.976, 22.044], [0.004, 7.434, 24.126], [2.084, 8.901, 24.102], [2.079, 10.345, 22.004], [0.004, 5.949, 26.192], [0.0, 7.417, 28.27], [2.084, 8.881, 28.261], [2.084, 10.367, 26.188], [0.006, 5.968, 30.37], [0.022, 7.447, 32.426], [2.114, 8.857, 32.374], [2.091, 10.366, 30.335], [4.125, 0.055, 17.968], [4.166, 1.563, 19.994], [6.24, 3.037, 19.974], [6.225, 4.376, 17.839], [4.159, 0.044, 22.036], [4.159, 1.533, 24.105], [6.243, 3.002, 24.099], [6.248, 4.5, 22.048], [4.161, 0.071, 26.191], [4.166, 1.547, 28.266], [6.243, 3.022, 28.237], [6.244, 4.485, 26.167], [4.157, 0.07, 30.338], [4.156, 1.453, 32.457], [6.209, 2.901, 32.256], [6.238, 4.505, 30.304], [4.143, 5.83, 17.89], [4.167, 7.418, 19.891], [6.242, 8.91, 19.934], [6.218, 10.405, 17.876], [4.161, 5.964, 22.004], [4.16, 7.424, 24.103], [6.242, 8.895, 24.126], [6.246, 10.352, 22.04], [4.161, 5.953, 26.191], [4.165, 7.414, 28.286], [6.243, 8.893, 28.286], [6.243, 10.37, 26.206], [4.16, 5.988, 30.412], [4.146, 7.368, 32.552], [6.217, 8.826, 32.414], [6.235, 10.362, 30.376]]}, "run_times": ["r²SCAN+rVV10 relaxation of a strained layer in VASP, 2 runs (4 to 32 atoms): 53 to 2,807 s each on 16 vCPUs (AMD EPYC, Intel Xeon).", "r²SCAN and HSE06 levels of a strained layer in VASP, 2 runs (4 to 32 atoms): 90 to 1,147 s each on 16 vCPUs (AMD EPYC, Intel Xeon).", "r²SCAN levels of a strained layer, without and with spin–orbit coupling, in VASP, 2 runs (4 to 32 atoms): 52 to 1,093 s each on 16 vCPUs (AMD EPYC, Intel Xeon).", "r²SCAN relaxation of the superlattice in VASP (128 atoms): 3,671 s on 60 vCPUs (Intel Xeon)."]}